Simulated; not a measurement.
{"formula": "HfTaB3", "space_group": "Cmcm", "property": "orbital make-up of the electronic states", "method": {"name": "r²SCAN, with Löwdin's projections of the states", "program": "our DFT code", "known_error": "In our tests on 61 crystals, our DFT code and VASP agreed within 0.05 eV on a centre and 1 point on a share nine times in ten, but another choice of orbitals often changes a share by 10 to 60% of itself, and typically moves a centre by 0.1 eV, or by 0.3 for an early metal's d and 0.7 for a metal's p."}, "notes": ["Our DFT code projects the states on free atoms' orbitals, made orthogonal by Löwdin's method, and our own script averages over energy, so counts and shares are approximate.", "A shell's centre is the mean energy of the middle 80% of its filled states, over all its element's atoms, and its marks are the means around their 10% and 90% points. Its count includes its share of the bonds, so a formally empty shell has one too.", "Energies are from the Fermi level, and states are counted down to −17 eV. A shell may have gaps between its marks, so its centre is a mean and needn't be a level. Weight in a distant band can pull a mark far out, and the centre too.", "Densities of states are of both spins, and are converged to about 5%, except beside narrow peaks and in dips. Those at the Fermi level are averaged over about 0.1 eV, so beside a steep edge they take in its tail.", "The rest of the states lies in shells that aren't named, such as most elements' outer s, or in no orbital, as between the atoms. Most metals' empty p shells aren't projected on, so their neighbours' counts and shares take in part of that weight.", "These states are calculated without spin–orbit coupling, which would split Hf 5d and Ta 5d."], "structure": {"cell": {"a": 3.38, "b": 19.55, "c": 3.148}, "sites": [["Hf", "4c", 0, 0.07, 0.25], ["Ta", "4c", 0, 0.7958, 0.25], ["B", "4c", 0, 0.3835, 0.25], ["B", "4c", 0, 0.4766, 0.25], ["B", "4c", 0, 0.6665, 0.25]], "relaxed_in": "r²SCAN", "starting_structure": "a calculated one from the Alexandria database"}, "values": {"filled_shells": {"Hf 5d": {"electrons_per_atom": 3.0, "centre_eV": -4.33, "lower_mark_eV": -10.2, "upper_mark_eV": -1.3}, "Ta 5d": {"electrons_per_atom": 3.9, "centre_eV": -3.42, "lower_mark_eV": -7.6, "upper_mark_eV": -1.1}, "B 2p": {"electrons_per_atom": 2.5, "centre_eV": -5.14, "lower_mark_eV": -9.7, "upper_mark_eV": -2.6}}, "states_at_the_fermi_level_per_eV_per_atom": 0.14, "mean_states_per_eV_per_atom_in_ranges_from_the_fermi_level": {"−1.5 to 0 eV": 0.16, "−0.3 to 0 eV": 0.12, "0 to 0.3 eV": 0.13, "0 to 1.5 eV": 0.21}, "shares_at_the_fermi_level_percent": {"Ta 5d": 49, "Hf 5d": 27, "B 2p": 20, "the rest": 4}, "states_at_the_fermi_level_per_eV_per_atom_of_its_element": {"Hf 5d": 0.18, "Ta 5d": 0.33, "B 2p": 0.046}}, "ground_state": {"method": "r²SCAN", "program": "our DFT code", "energy_above_hull_meV_per_atom": 18, "magnetic_order": "none"}, "notes_on_the_results": {"notes": ["Within 1.5 eV of the Fermi level the density of states, per eV and atom and averaged over about 0.1 eV, is highest (0.27) at the upper end of that range. Within 1.5 eV of the Fermi level it is lowest (0.11) at −0.30 eV."]}, "run_times": {"this_property": ["Our DFT code, r²SCAN single point with density of states (10 atoms, 11×11×11 k-mesh, 8,400-point k-mesh for the density of states): 47 s on 16 vCPUs (AMD EPYC)."]}}